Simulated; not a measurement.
{"formula": "MnFeB2", "space_group": "P2_1/m", "property": "surface energy and work function", "of": {"face": "(1 0 0)", "termination": "MnB, with FeB at 1.07 Å beneath it as cut"}, "method": {"name": "r²SCAN on a slab", "program": "dft", "known_error": "In our r²SCAN tests on four faces of Fe and Ni, work functions were 0.25 to 1.0 eV too low, and Fe's mean surface energy matched measurement; other magnets' are untested."}, "notes": ["The slab was started in the crystal's magnetic order, and no other was tried at the face.", "The surface stress is rough: in our test on one face of a metal, it went from 0.8 to 1.9 N/m with the mesh and the thickness.", "The moments are sizes, for each element's outermost atoms, however deep those lie. Each is within a sphere whose radius is about 0.4 of its atom's shortest bond, so a change in that bond at the face changes the value by that alone.", "The slab is bare and stoichiometric. A learned potential (PET-OMat) chose its cut and starting positions, from which r²SCAN relaxed it. A reconstruction may have been missed, and no other thickness was tried.", "The remaining notes are on the crystal's structure and ground state.", "r²SCAN puts the magnetic metals Cr, Fe and Co too low in energy beside many of their compounds, so one that has been made can seem unstable, most of all where that element is among its competing phases.", "r²SCAN can give a metal moments that are too large, or that the real one lacks, and can choose the wrong order."], "values": {"surface_energy_J_per_m2": 2.8, "work_function_eV": 4.52, "tensile_surface_stress_averaged_over_directions_N_per_m": 2.8, "outer_atoms_move_out_from_slab_middle_A": {"Mn": 0.02, "B": -0.14}, "moment_within_spheres_of_topmost_atoms_μB": {"Mn": 2.88, "Fe": 2.26}, "their_moment_within_spheres_in_the_crystal_μB": {"Mn": 2.16, "Fe": 2.17}}, "structure": {"cell": {"a": 4.085, "b": 2.934, "c": 5.503, "beta": 90.26}, "sites": [["Mn", "2e", 0.1216, 0.25, 0.1769], ["Fe", "2e", 0.3787, 0.25, 0.6762], ["B", "2e", 0.618, 0.25, 0.0342], ["B", "2e", 0.8859, 0.25, 0.5354]], "relaxed_in": "r²SCAN", "starting_structure": "a calculated one from the Open Quantum Materials Database", "slab": {"atoms": 24, "thickness_A": 12.3, "surface_cell": {"a": 2.93, "b": 5.5, "gamma": 90.0}}}, "ground_state": {"method": "r²SCAN", "program": "dft", "energy_above_hull_meV_per_atom": 23, "magnetic_order": "ferromagnetic"}, "notes_on_the_results": {"notes": ["The cut breaks 24.8 Mn–B (2.20 Å), 24.8 Mn–Fe (2.65 Å), 12.4 B–B (1.78 Å), 12.4 Fe–B (2.15 Å) and 12.4 Mn–Mn (2.63 Å) bonds per nm², for the two new faces together.", "Another cut of this face gives 2.87 J/m².", "The remaining notes are on the crystal's structure and ground state.", "The crystal lies 23 meV per atom above another structure of this formula, one from our own calculations in space group Amm2."]}, "run_times": {"this_property": ["The learned potential PET-OMat, first guess at the structure, which DFT may not use (8 atoms): 9 s on 4 vCPUs (AMD EPYC).", "The learned potential PET-OMat, screening and relaxations of candidate slabs, 3 runs (at most 96 atoms): from 36 s (1 face) to 2.5 min (15 faces) on 16 vCPUs (AMD EPYC), summing to 3.9 min.", "r²SCAN relaxation in a fixed cell, 4 runs (spin-polarised, cell with vacuum): from 27 s (24 atoms, 91 k-points, 5 steps) to 1.7 min (48 atoms, 45 k-points, 5 steps) on 16 vCPUs, summing to 3.6 min.", "r²SCAN single point, 7 runs (spin-polarised): from 21 s (8 atoms, 3,040 k-points) to 9.0 min (48 atoms, 98 k-points, cell with vacuum) on 16 vCPUs, summing to 12 min.", "Together these used 5.3 vCPU-hours.", "These runs were for 4 cuts of its faces together."]}}